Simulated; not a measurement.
{"formula": "Sc2AgZn", "space_group": "Fm-3m", "property": "relaxed structure and formation energy", "method": {"name": "r²SCAN", "program": "dft", "known_error": "On alloys and other crystals with few anions or none in our tests, it missed measured formation enthalpies by 0.05 eV per atom and volumes by 1.5% on average. Its competing phases and elements may have used any of our builds. Put on one zero, their energies agreed within 0.13 meV per atom in nine of ten, but about one magnetic run in fifty ended in another state."}, "notes": ["A learned potential took the relaxation's first steps, and DFT finished it. No distortion of lower symmetry was looked for, except any that an order of spins or orbitals brings, so the crystal may be unstable against one.", "The hull is built from a list of measured and predicted phases of these elements, in the same method. Most of those were relaxed by a learned potential and then loosely by DFT, which in a few left the potential's cell as it was.", "In our tests the cohesive energies of 22 transition metals missed by 0.4 eV per atom on average, and a compound carries its elements' errors in proportion.", "The states at the Fermi level are averaged over about 0.1 eV.", "The formation energy is relative to hcp Sc (ferromagnetic in r²SCAN, unlike the real metal; the moments lower that metal by about 40 meV per Sc atom), fcc Ag and hcp Zn.", "Our list of phases has no other structure of this formula, so none was compared.", "The relaxed crystal is itself among the listed phases, one from the Materials Project."], "values": {"formation_energy_eV_per_atom": -0.326, "energy_above_hull_meV_per_atom": 13, "cohesive_energy_eV_per_atom": 3.42, "band_gap_eV": 0.0, "states_at_fermi_level_per_eV_per_atom": 0.71, "unenhanced_sommerfeld_coefficient_mJ_per_K2_per_mol_of_atoms": 1.67, "density_g_per_cm3": 5.67, "volume_Å3_per_atom": 19.28, "magnetic_order": "none", "dimensions_of_bonding": 3, "is_polar": false, "nearest_neighbours_Å": {"Sc–Ag": 2.93, "Sc–Zn": 2.93}, "neighbours": {"Sc": "4 Ag at 2.93 Å, 4 Zn at 2.93 Å and 6 Sc at 3.38 Å", "Ag": "8 Sc at 2.93 Å and 6 Zn at 3.38 Å", "Zn": "8 Sc at 2.93 Å and 6 Ag at 3.38 Å"}, "lowest_mixture_of_other_formulas": [{"formula": "Sc3Ag2Zn", "space_group": "P4/mmm", "share_of_atoms": 0.5, "formation_energy_eV_per_atom": -0.315, "structure_is_from": "Alexandria"}, {"formula": "Sc3AgZn2", "space_group": "P4/mmm", "share_of_atoms": 0.5, "formation_energy_eV_per_atom": -0.363, "structure_is_from": "Alexandria"}], "energy_above_that_mixture_meV_per_atom": 13}, "structure": {"cell": {"a": 6.757}, "sites": [["Sc", "8c", 0.25, 0.25, 0.25], ["Ag", "4a", 0, 0, 0], ["Zn", "4b", 0.5, 0.5, 0.5]], "relaxed_in": "r²SCAN", "before_relaxation": {"source": "a calculated one from the Materials Project", "space_group": "Fm-3m", "cell": {"a": 6.765}, "sites": [["Sc", "8c", 0.25, 0.25, 0.25], ["Ag", "4a", 0, 0, 0], ["Zn", "4b", 0.5, 0.5, 0.5]]}}, "notes_on_the_results": {"notes": ["No lower state came from starting with parallel or opposed spins."]}, "run_times": {"relaxation_and_ground_state": ["The learned potential PET-MAD, first guess at the structure, which DFT may not use (4 atoms): 8 s on 4 vCPUs (AMD EPYC).", "r²SCAN single point, 11 runs: from 5 s (4 atoms, 432 k-points, light settings) to 13 s (8 atoms, 256 k-points, spin-polarised, light settings) on 4 vCPUs (AMD EPYC), summing to 89 s.", "r²SCAN relaxation, 2 runs (4 atoms, 4 steps): 7 s (8×8×8 k-mesh) and 15 s (14×14×14 k-mesh) on 4 vCPUs (AMD EPYC).", "r²SCAN single point with band energies (4 atoms, 8×8×8 k-mesh, bands at 108 k-points): 6 s on 4 vCPUs (AMD EPYC).", "Together these used 8.3 vCPU-minutes."]}}